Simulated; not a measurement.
{"formula": "RhPd2Pt2", "space_group": "R-3m", "property": "relaxed structure and formation energy", "method": {"name": "r²SCAN", "program": "dft", "known_error": "On alloys and other crystals with few anions or none in our tests, it missed measured formation enthalpies by 0.05 eV per atom and volumes by 1.5% on average. Its competing phases and elements may have used any of our builds. Put on one zero, their energies agreed within 0.13 meV per atom in nine of ten, but about one magnetic run in fifty ended in another state."}, "notes": ["A learned potential took the relaxation's first steps, and DFT finished it. No distortion of lower symmetry was looked for, except any that an order of spins or orbitals brings, so the crystal may be unstable against one.", "The values with spin–orbit coupling rest on a further run, with no atom moved and the spins started along c. All the others leave it out.", "The hull is built from a list of measured and predicted phases of these elements, in the same method. Most of those were relaxed by a learned potential and then loosely by DFT, which in a few left the potential's cell as it was.", "In our tests the cohesive energies of 22 transition metals missed by 0.4 eV per atom on average, and a compound carries its elements' errors in proportion.", "The states at the Fermi level are averaged over about 0.1 eV.", "The formation energy is relative to fcc Rh, fcc Pd (ferromagnetic in r²SCAN, unlike the real metal; the moments lower that metal by about 10 meV per Pd atom) and fcc Pt.", "Our list of phases has no other structure of this formula, so none was compared.", "The magnetic orders were compared without spin–orbit coupling, which is strong on Rh, and can change which is lowest.", "r²SCAN can give a metal moments that are too large, or that the real one lacks, and can choose the wrong order."], "values": {"formation_energy_eV_per_atom": -0.005, "energy_above_hull_meV_per_atom": 29, "cohesive_energy_eV_per_atom": 5.01, "band_gap_eV": 0.0, "states_at_fermi_level_per_eV_per_atom": 1.42, "unenhanced_sommerfeld_coefficient_mJ_per_K2_per_mol_of_atoms": 3.36, "density_g_per_cm3": 15.68, "volume_Å3_per_atom": 14.95, "magnetic_order": "ferromagnetic", "kind_of_order_is_decided_in_this_method": true, "net_moment_μB_per_formula_unit": 2.64, "formation_energy_with_spin_orbit_eV_per_atom": -0.008, "band_gap_with_spin_orbit_eV": 0.0, "states_at_fermi_level_with_spin_orbit_per_eV_per_atom": 1.35, "dimensions_of_bonding": 3, "is_polar": false, "nearest_neighbours_Å": {"Rh–Pt": 2.74, "Pd–Pd": 2.75}, "neighbours": {"Rh": "6 Pt at 2.74 Å and 6 Rh at 2.75 Å [cuboctahedron]", "Pd": "9 Pd (6 at 2.75 and 3 at 2.77 Å) and 3 Pt at 2.81 Å [cuboctahedron]", "Pt": "3 Rh at 2.74 Å, 6 Pt at 2.75 Å and 3 Pd at 2.81 Å [anticuboctahedron]"}, "lowest_mixture_of_other_formulas": [{"formula": "PdPt", "space_group": "R-3m", "share_of_atoms": 0.467, "formation_energy_eV_per_atom": -0.04, "structure_is_from": "the Materials Project"}, {"formula": "Pd5Pt3", "space_group": "R-3m", "share_of_atoms": 0.267, "formation_energy_eV_per_atom": -0.035, "structure_is_from": "Alexandria"}, {"formula": "Rh3Pt", "space_group": "I4/mmm", "share_of_atoms": 0.267, "formation_energy_eV_per_atom": -0.023, "structure_is_from": "the Materials Project"}], "energy_above_that_mixture_meV_per_atom": 29}, "structure": {"cell": {"a": 2.754, "c": 34.138}, "sites": [["Rh", "3a", 0, 0, 0], ["Pd", "6c", 0, 0, 0.1334], ["Pt", "6c", 0, 0, 0.3987]], "relaxed_in": "r²SCAN", "before_relaxation": {"source": "a calculated one from the Alexandria database", "space_group": "R-3m", "cell": {"a": 2.777, "c": 34.248}, "sites": [["Rh", "3a", 0, 0, 0], ["Pd", "6c", 0, 0, 0.1334], ["Pt", "6c", 0, 0, 0.3987]]}}, "run_times": {"relaxation_and_ground_state": ["The learned potential PET-MAD, first guess at the structure, which DFT may not use (5 atoms): 12 s on 4 vCPUs (AMD EPYC).", "r²SCAN single point, 10 runs: from 7 s (5 atoms, 675 k-points, light settings) to 33 s (5 atoms, 1,568 k-points, spin-polarised) on 4 vCPUs (AMD EPYC), summing to 3.0 min.", "r²SCAN single point, 6 runs (spin-polarised): from 12 s (10 atoms, 784 k-points) to 48 s (20 atoms, 400 k-points, light settings) on 16 vCPUs (AMD EPYC), summing to 2.1 min.", "r²SCAN relaxation, 3 runs (spin-polarised): from 12 s (5 atoms, 675 k-points, 6 steps) to 20 s (10 atoms, 784 k-points, 4 steps) on 16 vCPUs (AMD EPYC), summing to 47 s.", "r²SCAN single point (5 atoms, 675 k-points, spin-polarised, light settings): 27 s on 4 vCPUs (AMD EPYC).", "r²SCAN single point with band energies (5 atoms, 1,568 k-points, bands at 315 k-points, spin-polarised): 15 s on 16 vCPUs (AMD EPYC).", "r²SCAN single point with density of states (5 atoms, 289 k-points, 2,312-point k-mesh for the density of states, spin-polarised): 24 s on 4 vCPUs (AMD EPYC).", "r²SCAN+SOC single point with density of states (5 atoms, 289 k-points, 2,312-point k-mesh for the density of states): 22 s on 16 vCPUs (AMD EPYC).", "Together these used 73 vCPU-minutes."]}}